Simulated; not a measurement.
{"material": "amorphous SiO₂/largely crystalline HfO₂ with an oxide layer of Mo", "family": "dipole layers between amorphous silica and largely crystalline hafnia", "design": {"dopant": "Mo", "codopant": null, "share": 50}, "added_cations_1e14_per_cm2": {"Mo": 7.26}, "method": "Learned potentials made this structure. NEP89 quenched the two films, and PET-MAD relaxed them, and then, with every mass set to 25 u, melted the middle of the stack at 5000 K, held it at 3200 K for 4.5 ps, cooled it to 1400 K in 9 ps and then to 100 K, and relaxed it. r²SCAN at 500 eV (PAW, Γ point, dipole correction) then relaxed it for up to 12 steps, towards 0.12 eV/Å. Atoms tagged 0 stayed where the potentials put them, and those tagged 2 moved as one body. The undoped stacks' and crystalline oxides' values were calculated beforehand in the DFT code, with the same PAW files. A threshold shift is the vacuum step of a blank, which is the same stack with a layer of HfO₂, less this stack's.", "check_against_measurements": "This method missed its check: for six elements, differences between mean shifts were 0.32 V off, where 0.25 was allowed and predicting no change gives 0.44. That supports a large change's direction, and not its size. The other quantities are unchecked. No measured shift was compared for Mo.", "limits": "There is no silicon channel, gate metal or fixed charge, and the layer was put at the interface by hand. The potentials have no explicit long-range electrostatics. PET-MAD's energies favour large dipoles more than r²SCAN's do, so it probably exaggerates differences between layers. The slab's free faces can set its gap. The melt's height is fixed by an assumed volume for each oxide, which the added thickness mostly repeats.", "note": "This is one small glass. Its step scatters from glass to glass by 0.6 to 1.2 V, depending on the layer, so only the mean of many is a prediction. A state's shares are as the DFT code divides it among the atoms, and another division would give other shares.", "zero_of_the_shifts": "The blank only adds HfO₂ to HfO₂, which should shift nothing, yet its vacuum step lies 0.26 ± 0.05 V from that of the stack with no layer, for an unknown cause. So the zero of these shifts is unsure by about that much, and those from the blank were mostly more negative than the measured ones. This layer's mean shift is negative from the blank and positive from the stack with no layer, so the calculation doesn't show which way it moves a threshold.", "threshold_shift_of_all_cells_V": {"mean": -0.252, "standard_error": 0.083, "cells": 124, "mean_from_the_stack_with_no_layer": 0.008}, "r2SCAN": {"vacuum_step_hafnia_less_silica_eV": -0.452, "slab_gap_eV": 2.187, "highest_filled_state_shares": {"O": 0.95, "Si": 0.0, "Hf": 0.05, "Mo": 0.0}, "lowest_empty_state_shares": {"O": 0.36, "Si": 0.0, "Hf": 0.05, "Mo": 0.6}, "threshold_shift_V": -1.068, "largest_force_left_eV_per_angstrom": 0.101, "dopants": {"Mo": {"effective_coordination_number": 4.15, "oxygen_bond_angstrom": 1.795, "share_of_its_oxygens_on_Si": 0.12, "share_of_its_oxygens_on_Hf": 0.62}}, "Si_O_Si_bridges": 46, "oxygens_on_one_Si": 4, "O_O_bonds": 0}, "structure_from_the_learned_potentials": {"cell_angstrom": [10.5, 10.5, 31.0], "elements": "O Si O Si O O O Si O O Si Si O O Si Si O Si O Si O O O O O O Si O O Si Si O Si O O O O O O O O O Si O Si Si Si Si O O O O O O O O Si Si O O O O Si Si O O Si O O O O Si O O Hf O Hf O O O O O O O Hf Hf O Hf O O O O O O O O O O O Hf O Hf O O O Hf Hf O Hf O Hf O O O O Hf O O O O O Hf Hf Hf O Hf O Hf O O O O O Hf Hf O Hf Hf Hf O Hf O Hf O O Mo O O O O O Mo Mo Mo Mo O O O Mo O O O O Mo O O Mo O O O O O O O O O", "tags": "10011010111001110001011000111001110010000001100101111000100010110011111012112111111111122212211122222221211122212221212122211111222121122221112211111111111111111111111111111111", "positions_angstrom": [[6.498, 2.059, 12.442], [8.084, 5.656, 6.656], [2.458, 1.23, 7.852], [5.128, 10.051, 14.21], [4.126, 6.201, 9.991], [4.621, 7.228, 5.561], [2.546, 3.44, 9.775], [8.967, 0.831, 7.24], [3.969, 7.478, 12.22], [5.939, 8.285, 10.561], [2.684, 3.54, 11.373], [7.81, 8.662, 6.858], [7.625, 8.585, 8.491], [8.35, 5.971, 10.794], [3.162, 6.456, 11.273], [6.707, 9.307, 9.607], [8.011, 5.58, 8.284], [2.859, 3.557, 5.823], [8.404, 7.239, 6.329], [7.269, 5.424, 11.876], [5.014, 1.647, 7.299], [10.1, 9.976, 11.042], [1.376, 9.443, 14.4], [6.356, 9.006, 6.226], [0.539, 3.223, 8.021], [4.599, 8.04, 8.024], [5.671, 2.825, 11.27], [9.882, 4.055, 10.053], [6.48, 6.685, 12.5], [5.016, 5.669, 5.975], [3.93, 6.607, 8.451], [7.592, 10.328, 10.515], [1.234, 7.381, 9.275], [2.868, 5.036, 11.959], [9.648, 1.973, 6.292], [4.716, 5.544, 7.553], [1.178, 3.083, 11.871], [10.43, 6.488, 9.008], [6.643, 5.344, 5.891], [5.637, 10.237, 8.814], [2.336, 6.854, 8.208], [2.965, 3.714, 7.435], [6.07, 1.26, 8.446], [9.212, 1.914, 11.266], [5.527, 7.899, 12.068], [10.417, 3.417, 6.502], [4.815, 8.59, 6.495], [8.792, 0.342, 11.464], [9.85, 0.458, 8.535], [0.954, 1.433, 10.004], [8.318, 0.258, 13.005], [9.751, 2.553, 17.147], [1.78, 7.136, 10.785], [3.967, 4.629, 5.228], [7.546, 1.38, 7.799], [0.984, 8.976, 9.1], [7.293, 1.349, 13.659], [3.644, 0.997, 6.71], [3.87, 9.921, 6.28], [9.304, 4.615, 6.271], [4.083, 2.763, 11.715], [1.226, 3.705, 5.52], [9.196, 5.483, 9.49], [0.037, 2.692, 10.741], [8.76, 9.914, 6.453], [3.258, 1.998, 5.463], [0.341, 10.392, 9.64], [5.713, 9.207, 12.986], [5.901, 2.182, 9.792], [6.241, 4.345, 11.231], [3.991, 1.936, 19.848], [2.073, 2.758, 8.387], [3.799, 4.556, 17.135], [3.204, 9.08, 23.95], [2.846, 0.624, 18.578], [8.457, 7.589, 22.013], [1.452, 7.965, 24.236], [2.974, 7.298, 16.888], [9.41, 6.664, 14.697], [6.754, 7.839, 19.961], [9.798, 4.329, 21.388], [4.746, 5.215, 21.842], [6.762, 2.253, 20.276], [1.565, 2.368, 22.176], [1.43, 9.159, 20.597], [3.089, 6.348, 21.568], [3.25, 9.773, 21.174], [10.202, 0.052, 25.338], [8.451, 4.15, 25.764], [4.95, 4.149, 25.772], [8.685, 7.176, 17.722], [8.454, 1.344, 25.713], [1.454, 9.404, 25.762], [4.982, 7.736, 21.917], [8.873, 9.698, 18.485], [7.838, 8.914, 15.782], [10.201, 9.08, 23.949], [8.451, 9.402, 25.764], [4.951, 6.593, 25.715], [3.203, 5.3, 25.34], [10.199, 1.303, 23.754], [3.204, 0.049, 25.341], [1.449, 6.594, 25.707], [3.24, 4.491, 19.859], [1.448, 1.345, 25.711], [8.463, 9.036, 20.425], [5.136, 3.722, 20.507], [2.71, 7.409, 19.843], [6.702, 0.05, 25.341], [3.204, 3.83, 23.95], [8.45, 2.714, 24.238], [10.192, 10.013, 21.153], [6.698, 3.831, 23.951], [3.204, 1.303, 23.758], [4.952, 9.401, 25.768], [10.378, 1.489, 21.528], [6.696, 6.554, 23.759], [7.894, 3.902, 18.651], [6.699, 9.082, 23.948], [1.411, 7.824, 22.156], [10.202, 6.552, 23.754], [8.45, 7.965, 24.238], [6.7, 5.299, 25.342], [10.262, 6.335, 21.536], [4.922, 2.54, 22.164], [7.322, 5.816, 18.301], [1.616, 0.843, 20.283], [1.398, 7.466, 18.156], [1.455, 4.152, 25.764], [3.203, 6.553, 23.757], [4.955, 1.344, 25.717], [5.258, 0.11, 21.933], [8.453, 6.591, 25.708], [3.273, 1.27, 21.638], [6.559, 6.368, 21.45], [10.203, 3.828, 23.949], [4.952, 7.963, 24.24], [1.454, 2.714, 24.237], [10.203, 5.3, 25.337], [7.008, 4.328, 21.459], [5.124, 9.187, 20.335], [10.482, 7.656, 19.897], [4.951, 2.713, 24.241], [6.7, 1.305, 23.757], [7.695, 5.1, 16.24], [9.785, 1.957, 15.599], [4.722, 6.302, 14.876], [9.687, 0.252, 15.915], [2.075, 2.516, 17.928], [10.127, 4.002, 14.988], [8.162, 2.303, 14.657], [6.82, 1.03, 21.668], [2.54, 4.208, 18.222], [4.598, 7.383, 16.152], [2.172, 0.355, 14.803], [1.645, 9.452, 18.585], [5.787, 5.441, 19.534], [6.836, 10.305, 20.104], [8.44, 3.693, 20.384], [1.029, 1.772, 14.675], [4.731, 9.107, 15.455], [8.424, 2.324, 22.125], [1.465, 5.35, 21.655], [8.76, 5.119, 14.815], [1.194, 5.394, 18.031], [8.443, 5.809, 20.101], [9.064, 8.751, 16.954], [6.201, 0.66, 14.625], [2.66, 0.327, 16.477], [8.056, 10.315, 22.096], [7.983, 4.72, 13.154], [4.378, 9.882, 18.654], [5.878, 7.037, 17.296], [0.291, 8.246, 16.626], [3.742, 0.367, 13.805], [9.531, 2.266, 19.896]]}, "structure_after_r2SCAN": {"cell_angstrom": [10.5, 10.5, 31.0], "elements": "O Si O Si O O O Si O O Si Si O O Si Si O Si O Si O O O O O O Si O O Si Si O Si O O O O O O O O O Si O Si Si Si Si O O O O O O O O Si Si O O O O Si Si O O Si O O O O Si O O Hf O Hf O O O O O O O Hf Hf O Hf O O O O O O O O O O O Hf O Hf O O O Hf Hf O Hf O Hf O O O O Hf O O O O O Hf Hf Hf O Hf O Hf O O O O O Hf Hf O Hf Hf Hf O Hf O Hf O O Mo O O O O O Mo Mo Mo Mo O O O Mo O O O O Mo O O Mo O O O O O O O O O", "tags": "10011010111001110001011000111001110010000001100101111000100010110011111012112111111111122212211122222221211122212221212122211111222121122221112211111111111111111111111111111111", "positions_angstrom": [[6.478, 2.005, 12.463], [8.084, 5.656, 6.656], [2.458, 1.23, 7.852], [5.142, 9.912, 14.322], [4.128, 6.188, 9.983], [4.621, 7.228, 5.561], [2.545, 3.421, 9.778], [8.967, 0.831, 7.24], [3.982, 7.458, 12.206], [5.961, 8.291, 10.589], [2.684, 3.516, 11.381], [7.81, 8.662, 6.858], [7.625, 8.585, 8.491], [8.352, 5.929, 10.801], [3.167, 6.439, 11.27], [6.707, 9.309, 9.612], [8.011, 5.58, 8.284], [2.859, 3.557, 5.823], [8.404, 7.239, 6.329], [7.276, 5.36, 11.88], [5.014, 1.647, 7.299], [10.08, 9.952, 11.036], [1.228, 9.231, 14.178], [6.356, 9.006, 6.226], [0.539, 3.223, 8.021], [4.599, 8.04, 8.024], [5.662, 2.783, 11.288], [9.882, 4.036, 10.046], [6.494, 6.628, 12.494], [5.016, 5.669, 5.975], [3.93, 6.607, 8.451], [7.588, 10.35, 10.496], [1.236, 7.381, 9.279], [2.876, 5.017, 11.948], [9.648, 1.973, 6.292], [4.716, 5.544, 7.553], [1.174, 3.074, 11.872], [10.43, 6.488, 9.008], [6.643, 5.344, 5.891], [5.637, 10.237, 8.814], [2.336, 6.854, 8.208], [2.965, 3.714, 7.435], [6.07, 1.26, 8.446], [9.215, 1.895, 11.286], [5.549, 7.856, 12.087], [10.417, 3.417, 6.502], [4.815, 8.59, 6.495], [8.78, 0.325, 11.471], [9.85, 0.458, 8.535], [0.949, 1.411, 10.018], [8.295, 0.201, 13.004], [9.786, 2.42, 17.188], [1.789, 7.128, 10.781], [3.967, 4.629, 5.228], [7.546, 1.38, 7.799], [0.984, 8.976, 9.1], [7.262, 1.274, 13.681], [3.644, 0.997, 6.71], [3.87, 9.921, 6.28], [9.304, 4.615, 6.271], [4.073, 2.723, 11.716], [1.226, 3.705, 5.52], [9.2, 5.471, 9.493], [0.033, 2.675, 10.752], [8.76, 9.914, 6.453], [3.258, 1.998, 5.463], [0.329, 10.382, 9.647], [5.735, 9.115, 13.064], [5.896, 2.16, 9.8], [6.23, 4.302, 11.235], [3.669, 1.629, 19.924], [2.073, 2.758, 8.387], [3.728, 4.286, 16.697], [2.948, 8.681, 24.006], [2.574, 0.344, 18.591], [8.202, 7.241, 22.026], [1.196, 7.567, 24.292], [2.966, 7.124, 16.868], [9.283, 6.446, 14.849], [6.425, 7.501, 20.057], [9.588, 3.995, 21.51], [4.438, 4.852, 21.753], [6.469, 1.908, 20.293], [1.228, 1.925, 22.235], [1.211, 8.794, 20.595], [2.868, 6.092, 21.657], [2.931, 9.423, 21.388], [9.946, -0.346, 25.395], [8.195, 3.752, 25.821], [4.694, 3.751, 25.828], [8.456, 6.848, 17.748], [8.198, 0.946, 25.77], [1.198, 9.006, 25.818], [4.744, 7.362, 22.056], [8.679, 9.347, 18.613], [7.801, 8.752, 15.852], [9.945, 8.682, 24.005], [8.195, 9.004, 25.821], [4.695, 6.194, 25.771], [2.947, 4.901, 25.397], [9.943, 0.904, 23.81], [2.948, -0.349, 25.397], [1.193, 6.196, 25.764], [3.199, 4.117, 19.405], [1.192, 0.947, 25.767], [8.087, 8.755, 20.514], [4.873, 3.368, 20.475], [2.796, 7.222, 19.919], [6.446, -0.348, 25.397], [2.948, 3.432, 24.006], [8.194, 2.316, 24.295], [9.949, 9.509, 21.167], [6.442, 3.433, 24.007], [2.948, 0.905, 23.815], [4.696, 9.002, 25.824], [10.023, 0.98, 21.635], [6.44, 6.155, 23.815], [7.8, 3.491, 18.731], [6.443, 8.683, 24.005], [1.154, 7.417, 22.188], [9.946, 6.154, 23.81], [8.194, 7.567, 24.294], [6.444, 4.901, 25.399], [10.094, 5.977, 21.493], [4.733, 2.163, 22.19], [7.201, 5.358, 18.302], [1.352, 0.454, 20.296], [1.356, 7.134, 18.137], [1.199, 3.754, 25.82], [2.947, 6.155, 23.813], [4.699, 0.945, 25.773], [4.96, -0.248, 22.002], [8.197, 6.193, 25.765], [2.969, 0.926, 21.702], [6.343, 6.022, 21.494], [9.947, 3.43, 24.006], [4.696, 7.565, 24.296], [1.198, 2.316, 24.293], [9.947, 4.902, 25.394], [6.765, 3.998, 21.488], [4.722, 8.777, 20.428], [10.534, 7.136, 19.807], [4.695, 2.314, 24.297], [6.444, 0.907, 23.813], [7.651, 4.699, 16.254], [9.777, 1.778, 15.653], [4.643, 6.226, 14.744], [9.637, 0.093, 15.992], [2.109, 2.149, 17.614], [10.164, 3.83, 14.996], [8.168, 2.198, 14.676], [6.475, 0.732, 21.689], [2.5, 3.896, 17.804], [4.586, 7.176, 16.127], [2.045, 0.047, 14.811], [1.463, 9.108, 18.616], [5.662, 5.018, 19.489], [6.471, 9.948, 20.201], [8.251, 3.357, 20.505], [1.006, 1.554, 14.722], [4.874, 8.941, 15.584], [8.118, 2.032, 22.188], [1.319, 5.014, 21.331], [8.731, 4.858, 14.844], [1.159, 5.105, 17.72], [8.26, 5.474, 20.136], [8.929, 8.416, 17.076], [6.177, 0.587, 14.655], [2.411, -0.241, 16.48], [7.909, 10.146, 22.069], [8.0, 4.613, 13.126], [4.109, 9.651, 18.774], [5.803, 6.623, 17.25], [0.157, 7.944, 16.715], [3.696, 0.118, 13.951], [9.281, 1.864, 20.032]]}, "run_times": ["melt and quench of 2 cells with the learned potential PET-MAD, 64 runs (176 atoms): 2,245 to 7,920 s each on 4 vCPUs (AMD EPYC, Intel Xeon).", "r²SCAN relaxation, 128 runs (176 atoms): 134 to 1,519 s each on 16 vCPUs (AMD EPYC, Intel Xeon).", "HSE06 single point, 4 runs (176 atoms): 613 to 1,022 s each on 16 vCPUs (AMD EPYC, Intel Xeon)."]}